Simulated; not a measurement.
{"formula": "Na2FeSe2", "space_group": "Ibam", "property": "effective masses", "method": {"name": "r²SCAN without spin–orbit coupling or phonons, as the bare bands' conductivity masses, averaged over each edge's carriers at 300 K", "program": "The DFT code and BoltzTraP2 26.3.1"}, "notes": ["A carrier's mass is the harmonic mean over directions.", "The distance to the next band is the least at one k-point, among the states within 0.1 eV of the edge.", "The masses are averaged over magnetic domains.", "The moments are held in their order, which a real crystal may have lost at 300 K. Another order, even of nearly the same energy, can halve or double a heavy mass.", "Values are capped at 50 mₑ. A heavier mass is only rough, and the interpolation's noise can make it far too light.", "The remaining notes are on the crystal's structure and ground state.", "r²SCAN can choose the wrong magnetic order, or give one to a crystal that really has none.", "r²SCAN puts the magnetic metals Cr, Fe and Co too low in energy beside many of their compounds, so this crystal's energy above the hull may be too high."], "caution": "Some of these results are doubtful; see the notes after them.", "structure": {"cell": {"a": 6.644, "b": 11.995, "c": 5.776}, "sites": [["Na", "8j", 0.1614, 0.3572, 0], ["Fe", "4a", 0, 0, 0.25], ["Se", "8j", 0.2168, 0.1143, 0]], "relaxed_in": "r²SCAN", "starting_structure": "a calculated one from the Open Quantum Materials Database"}, "values": {"electron_mass_mₑ": 3.8, "electron_masses_by_direction_mₑ": {"along c": 1.7, "along b": 6.9, "along a": 19}, "electron_density_of_states_mass_mₑ": 7.0, "effective_density_of_conduction_states_at_300_K_per_cm3": 4.6e+20, "distance_to_the_next_conduction_band_of_its_spin_eV": 0.01, "hole_mass_mₑ": 7.1, "hole_masses_by_direction_mₑ": {"along c": 2.5, "along b": 46, "along a": "over 50"}, "hole_density_of_states_mass_mₑ": 12, "effective_density_of_valence_states_at_300_K_per_cm3": 1.1e+21, "distance_to_the_next_valence_band_of_its_spin_eV": 0.0}, "ground_state": {"method": "r²SCAN", "program": "dft", "energy_above_hull_meV_per_atom": 1, "magnetic_order": "antiferromagnetic"}, "notes_on_the_results": {"notes": ["Holes: 2.55 mₑ along c, 46.2 along b and 140 along a, with a harmonic mean of 7.13. Their density-of-states mass, with all bands and valleys, is 12.2 mₑ. At the edge's own wavevector, the next band of its spin lies 0.24 eV lower. Among the states within 0.1 eV of the edge, that vertical distance falls to zero.", "The magnetic cell is twice as large as the crystal's primitive cell. That folds the bands, so the next band can be the same one, brought from another wavevector.", "A check of the slopes at some points suggests that the interpolation makes the holes about 7% too light.", "The remaining notes are on the crystal's structure and ground state.", "Without a U, the gap in r²SCAN of a compound with moments on an open d shell can be several times too narrow."], "on_the_method": {"known_error": "We have no test on magnets or on bands as narrow as its electrons' and holes', whose masses depend strongly on the functional, and whose real carriers often hop as small polarons."}}, "run_times": {"this_property": ["r²SCAN single point with band energies, 6 runs (20 atoms, 120 k-points, spin-polarised): from 34 s (bands at 1 k-point) to 3.6 min (bands at 320 k-points) on 16 vCPUs (Intel Xeon), summing to 14 min.", "BoltzTraP2, band interpolation and Boltzmann transport (20 atoms, 18 bands, 542 irreducible k-points): 8 s on 4 vCPUs (AMD EPYC).", "Together these used 3.8 vCPU-hours."]}}